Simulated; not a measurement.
{"formula": "YNi2", "space_group": "P6/mmm", "property": "optical response and colour of a metal", "method": {"name": "r²SCAN", "program": "dft", "known_error": "In our tests on 21 metals, its reflectance near 633 nm missed the measured one by 4 percentage points in the median, but by 19 to 28 in copper, TiN and AuAl₂, and in an earlier test by 38 in VN."}, "notes": ["The spectrum is that of independent particles, without local fields or spin–orbit coupling. The free electrons' damping isn't calculated, but taken as 0.1 eV. The transitions between bands are smeared by 0.1 eV, and their lifetimes, which would smooth peaks and dips, are left out.", "A reflectance is a flat surface's at normal incidence, and the colour is that of its mirror reflection in daylight. They and ε are means over polarisations. The film is free-standing and has that mean ε, and the sunlight is AM1.5G. The sphere is far smaller than the wavelength, and a value for a range is a mean over photon energy.", "These are the figures of the magnetic order that is given, and can change much with that order. The plasma energy and colour can be far off if the moments are false.", "The lowest plasmon is taken as the first energy at which ε₁ rises through zero with an ε₂ under 2, or under 5 if that zero is sharp. The strongest peak of energy loss can lie far higher. Over 8 eV ε₁ often grazes zero, so the plasmon can be many eV wide, and another zero could have counted. Its energy hasn't been tested against measurement."], "caution": "The crystal's structure or ground state is in some doubt; see the notes after the results.", "structure": {"cell": {"a": 3.94, "c": 3.81}, "sites": [["Y", "1a", 0, 0, 0], ["Ni", "2d", "1/3", "2/3", 0.5]], "relaxed_in": "r²SCAN", "starting_structure": "a calculated one from the Alexandria database"}, "values": {"unscreened_plasma_energy_of_free_electrons_eV": 3.51, "least_unscreened_plasma_energy_over_polarisations_eV": 3.42, "polarisation_of_plasmon_and_onset": "none, as they are those of the mean ε", "lowest_plasmon_eV": 8.42, "interband_onset_eV": null, "reflectance_percent": {"450 nm": 58, "550 nm": 59, "633 nm": 57, "650 nm": 56}, "permittivity_at_633_nm": {"ε1": 2.7, "ε2": 28}, "interband_ε2": {"0.5 eV": 46, "0.75 eV": 35, "1 eV": 34, "1.25 eV": 26, "1.5 eV": 27, "2 eV": 28, "3 eV": 15, "5 eV": 4.1}, "colour_CIELAB": {"L*": 81, "a*": -1, "b*": 1, "C*": 2}, "sunlight_absorbed_by_an_opaque_piece_percent": 41, "daylight_through_a_10_nm_film_percent": 18, "width_of_hyperbolic_range_eV": 0.0, "absorption_of_a_small_sphere_in_water_um2_per_um3": {"400 to 700 nm": 13, "700 to 1350 nm": 4.7}, "mean_interband_ε2_from_800_to_2500_nm": 31}, "ground_state": {"method": "r²SCAN", "program": "dft", "energy_above_hull_meV_per_atom": 28, "magnetic_order": "antiferromagnetic"}, "notes_on_the_results": {"notes": ["The free electrons' plasma energy is 3.51 eV (3.6 across c and 3.4 along c). The mean ε₁ first rises through zero at 0.77 eV, but with an ε₂ of 37 that is too damped to count as a plasmon. The lowest zero that is sharp, or has little loss, is the plasmon at 8.42 eV.", "Up to 8 eV, the mean ε₂ of the transitions between bands has a local peak of 3.8 at 6.9 eV. It is already over 1 at 0.3 eV, the lowest energy that is looked at, so no onset is given. A clear window, in which it stays under 1 just above the plasmon, is looked for only where the plasmon lies under 5 eV.", "At 633 nm, depending on the polarisation, it reflects 60% across c and 52% along c, a contrast of 8 points.", "The absorption of a small sphere of it in water has no strong, clear peak between 0.5 and 5 eV, but rises to 131 μm² per μm³ by 5 eV. The sphere's plasmon needs ε₁ near −3.5 and a small ε₂.", "From 2.31 eV to 2.70 eV, ε₁ is negative for one polarisation and positive for another, and that is the widest of several such stretches. But to count as hyperbolic it has to be larger in size than ε₂ in both, and no such range is 0.05 eV wide. Within that stretch it comes nearest at 2.48 eV, where ε is −7.1 + 21i across c and 0.46 + 17i along c.", "The remaining notes are on the crystal's structure and ground state.", "Another structure of this formula, one from the Materials Project in space group Fd-3m, lies 23 meV per atom below the crystal.", "DFT often gives a metal weak moments that the real one lacks, so this one's may not be real."]}, "run_times": {"this_property": ["r²SCAN single point with independent-particle optics (6 atoms, 2,601 k-points, 110 bands, k·p interpolation between the k-points, spin-polarised): 2.2 min on 16 vCPUs (Intel Xeon)."]}}